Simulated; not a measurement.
{"formula": "Ti4Ir5Al", "space_group": "P4/mmm", "property": "plasma frequency and Fermi velocity", "method": {"name": "r²SCAN", "program": "The DFT code and BoltzTraP2 26.3.1", "known_error": "In our tests on 28 metals, its plasma frequencies missed the measured ones by 13% in the median and were mostly too high, most of all in the magnets Fe and FeSn, at 1.7 and 2.6 times the measured."}, "notes": ["BoltzTraP2 interpolated the bands from 366 irreducible k-points. The sums over the Fermi surface are at 300 K, without spin–orbit coupling. The plasma frequency is Drude's, unscreened. All electrons are taken to have one mean free path λ, which isn't calculated. Correlations that make electrons heavier are left out."], "values": {"plasma_frequency_eV": 4.92, "rms_fermi_velocity_1e5_m_per_s": 3.57, "resistivity_times_mean_free_path_1e-16_ohm_m2": 7.97, "lowest_plasma_frequency_eV": 1.57, "highest_plasma_frequency_eV": 5.92, "resistivity_times_mean_free_path_along_best_axis_1e-16_ohm_m2": 5.63, "resistivity_times_mean_free_path_along_worst_axis_1e-16_ohm_m2": 47.3}, "structure": {"cell": {"a": 3.167, "c": 14.658}, "sites": [["Ti", "2g", 0, 0, 0.0999], ["Ti", "2g", 0, 0, 0.3028], ["Ir", "1c", 0.5, 0.5, 0], ["Ir", "2h", 0.5, 0.5, 0.2007], ["Ir", "2h", 0.5, 0.5, 0.4019], ["Al", "1b", 0, 0, 0.5]], "relaxed_in": "r²SCAN", "starting_structure": "a calculated one from the Alexandria database"}, "ground_state": {"method": "r²SCAN", "program": "dft", "energy_above_hull_meV_per_atom": 110, "magnetic_order": "none"}, "notes_on_the_results": {"notes": ["The plasma frequency is 5.92 eV in the ab plane and 1.57 along c, with a root mean square of 4.92. On their own k-mesh, these sums have 1.07 states per eV and atom at the Fermi level.", "The resistivity times λ is 5.63 × 10⁻¹⁶ Ω m² in the ab plane and 47.3 along c, with a harmonic mean of 7.97."]}, "run_times": {"this_property": ["r²SCAN single point with band energies (10 atoms, 324 k-points, bands at 63 k-points): 16 s on 4 vCPUs (AMD EPYC).", "r²SCAN single point with band energies, 4 runs (10 atoms, 324 k-points): from 8 s (bands at 144 k-points) to 25 s (bands at 320 k-points) on 16 vCPUs, summing to 58 s.", "BoltzTraP2, band interpolation and Boltzmann transport, 3 runs (10 atoms): from 4 s (8 bands, 63 irreducible k-points) to 5 s (9 bands, 366 irreducible k-points) on 4 vCPUs (Intel Xeon), summing to 13 s.", "Together these used 17 vCPU-minutes."]}}